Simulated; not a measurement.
{"formula": "Ca2Al2O5", "space_group": "Fmmm", "property": "point defect", "of": {"defect": "N on O's site", "site": ["O", "16n", 0.2185, 0, 0.1082]}, "method": {"name": "r²SCAN supercell at one k-point, searched from several starting structures in PBEsol, relaxed in VASP, given its energies by single points in our DFT code, corrected for its size, and set against HSE06's band edges", "program": "VASP 6.6.1 for the supercells' structures, with our DFT code for their energies, our DFT code for the band edges and the permittivity, and pydefect 0.10.1 for the correction", "known_error": "Twenty-four acceptors' levels were 0.26 eV from measured ones on average, and mostly too deep; formation energies were 0.5 eV off for Schottky and Frenkel pairs, nearly all in halides, and a like calculation of neutral oxygen vacancies was 0.8 eV off. All those tests but the oxygen vacancies' had VASP's energies for the supercells, and not our DFT code's. The cells weren't relaxed again in our DFT code, which would usually change the energies only slightly. A capture's relaxation and emission peak are more sensitive to that."}, "notes": ["The remaining notes are on the crystal's structure and ground state.", "The crystal lies 28 meV per atom above another structure of this formula, a measured one (COD 9002389) in space group Ima2.", "The gap in r²SCAN is typically 20 to 30% too narrow, by our tests."], "caution": "Some of these results are doubtful; see the notes after them.", "values": {"host_band_gap_eV": 5.16, "stable_charges": [1, 0, -1], "transition_levels": [{"charges": "+1/0", "above_valence_band_eV": null, "below_conduction_band_eV": null}, {"charges": "0/-1", "above_valence_band_eV": 2.07, "below_conduction_band_eV": 3.09}], "formation_energy_with_fermi_level_at_valence_band_top_eV": {"+1": null, "0": 2.28, "-1": 4.35}, "formation_energy_with_fermi_level_in_mid_gap_eV": 1.77, "growth_for_these_energies": {"favours_the_defect": "most", "chemical_potentials_from_elements_at_0_K_eV": {"N": -1.03, "O": -4.14}, "in_equilibrium_with": ["the phases into which the crystal would decompose, in its place", "N₂ gas at 1000 K and 1 bar", "solid CaO from the Materials Project", "solid Ca₅Al₆O₁₄ from the Materials Project", "solid AlN from the Materials Project"]}, "unpaired_electrons": {"+1": null, "0": 1, "-1": 0}, "capture_of_a_carrier": {"charge_before": 0, "captures": "electron", "zero_phonon_line_eV": 3.09, "relaxation_energy_eV": 1.27, "mean_phonon_energy_meV": 67, "huang_rhys_factor": null, "classical_barrier_to_nonradiative_capture_eV": null, "emission_peak_if_radiative_eV": 1.81, "emission_width_at_300_K_eV": 0.74}}, "structure": {"cell": {"a": 7.439, "b": 7.616, "c": 14.447}, "sites": [["Ca", "16m", 0, 0.227, 0.1437], ["Al", "8d", 0.25, 0, 0.25], ["Al", "8g", 0.3232, 0, 0], ["O", "8f", 0.25, 0.25, 0.25], ["O", "8h", 0, 0.3356, 0], ["O", "8i", 0, 0, 0.2619], ["O", "16n", 0.2185, 0, 0.1082]], "relaxed_in": "r²SCAN", "starting_structure": "a calculated one from the Alexandria database"}, "ground_state": {"method": "r²SCAN", "program": "our DFT code", "energy_above_hull_meV_per_atom": 28, "magnetic_order": "none"}, "notes_on_the_results": {"notes": ["Charges from +1 to −1 were calculated, in a supercell of 90 atoms whose images lie 11.0 Å apart. There, at one mean-value k-point, away from Γ, VASP relaxed eleven defect structures with PBEsol, and then, with r²SCAN, the best at each charge that the defect held. A relaxation stops, often at its first step in the second functional, once it is predicted to gain under 4 meV more in the first or 8 meV in the second, and that gain is counted. One that runs out of steps may have up to 50 meV left. The size correction (after Kumagai and Oba) uses a static permittivity of 9.8 to 11.7 by axis. Of three sites it is on the one that is lowest at a charge of −1, by 0.50 and 0.59 eV in PBEsol. Its other charges were started only there, and on another site its levels may differ. Of the four sites that O has, only three were calculated.", "Aligned by the mean electrostatic potential, HSE06's valence-band top lies 0.80 eV below r²SCAN's, and its conduction-band bottom 0.19 eV above r²SCAN's, whose gap is 4.16 eV with the supercell's settings. Unless it is said below, a deep level stays put while those edges move, so its depth changes by that edge's shift.", "The formation energies and levels are from single points in our DFT code with r²SCAN, at the same k-point, on the structures that VASP relaxed: the perfect cell's and the defect's at charges of +1, 0 and −1. The elements' energies are our DFT code's too, as the chemical potentials are. The structures, the spins, the orbitals that decide which states count and the relaxation that follows a capture are VASP's. So are r²SCAN's own gap and band edges above.", "At a charge of −1, it has 2 Al at 1.77 to 1.95 Å and 2 Ca at 2.39 Å, where O had 2 Al at 1.75 to 2.06 Å and 2 Ca at 2.43 Å. At a charge of 0, with one unpaired electron and 79% of the atoms' spin on one N, it has 2 Al at 1.84 to 2.06 Å and 2 Ca at 2.51 Å, where O had 2 Al at 1.75 to 2.06 Å and 2 Ca at 2.43 Å. At a charge of +1, with two unpaired electrons and 70% of the atoms' spin on one N, it has 2 Al at 1.91 to 2.10 Å and 2 Ca at 2.64 Å, where O had 2 Al at 1.75 to 2.06 Å and 2 Ca at 2.43 Å.", "These energies put the crystal 26 meV per atom above its competing phases of other formulas, which is within the functional's error, so it is taken as level with them, which narrows the chemical potentials' range or fixes them.", "At a charge of 0 the defect can capture an electron from the conduction-band bottom, which frees 3.09 eV. The atoms then move, by 1.9 amu^½ Å in mass-weighted distance, and give 1.27 eV to phonons, so the emission peaks at 1.81 eV. Of that relaxation, 0.44 eV is the correction for the cell's size, mostly for the ions' polarisation beyond it. The motion and its forces are only those within the cell. By the forces that set off that motion, the phonons' mean energy is 67 meV. That makes the band 0.69 eV wide at half its height in the cold, and 0.74 eV at 300 K. The classical barrier to capture and the Huang–Rhys factor are too sensitive to the small forces that were left on the initial structure to be given. Any error in HSE06's gap passes into these energies. Stiff modes rule the phonons' mean energy, so a Huang–Rhys factor made from it would be a lower bound. In our tests in GaN, this method's emission peaks were 0.15 to 0.9 eV too low.", "N₂ and O₂ are taken as no richer than at 1000 K and 1 bar, and all else is at 0 K. With the Fermi level less than 0.81 eV below the conduction-band bottom its energy is below zero, so it would form until it had pushed the Fermi level back.", "The level (+1/0) lies inside r²SCAN's own valence band, and would leave the gap if it moved with that edge to HSE06's. Each charge's spin was chosen at a k-point that splits degenerate levels, and in PBEsol unless another came close there, so a higher one may be the true one. Only the nearest neighbours are listed, so longer bonds may be left out. HSE06 often makes so wide a gap too narrow, by a few tenths of an eV or, in the widest, by over 2 eV, so levels may lie further from one edge or both than is given, and one just inside the true gap may be missed. The edges' error also passes into the formation energies of charged states, and of those with a shallow or localised carrier.", "With two or more holes, this defect may have a lower structure than the search found, since the atoms around it can then bond or move in more ways than were tried. So the values that this is likeliest to change aren't given, and the others are for the structures that were found."]}, "run_times": {"this_property": ["Our DFT code, r²SCAN single point (18 atoms, 45 k-points): 8 s on 4 vCPUs (AMD EPYC).", "Our DFT code, HSE06 single point (18 atoms, 32 k-points): 25 s on 16 vCPUs (AMD EPYC).", "Our DFT code, r²SCAN single point with band energies (18 atoms, 96 k-points, bands at 4 k-points): 15 s on 4 vCPUs (AMD EPYC).", "Our DFT code, r²SCAN DFPT Γ-point phonons, permittivity and Born charges with their ground state (18 atoms, 45 k-points, further k-points of its own for the field's response): 24 s on 16 vCPUs (AMD EPYC).", "pydefect, finite-size charge corrections, 13 runs: 2 to 3 s each on 4 vCPUs (AMD EPYC), summing to 32 s.", "Our DFT code, r²SCAN single point, 4 runs (90 atoms, 1 k-point): from 31 s to 63 s (spin-polarised, charged cell) on 4 vCPUs (Intel Xeon), summing to 3.1 min.", "Its runs, timed or not, include those on the perfect crystal, and any on an element, but not those behind its hull of competing phases."]}}